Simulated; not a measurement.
{"series": "Wet etching by HF, with 1 further water molecule: MO₂(OH)–OMO₂OH", "what_changes": "the element M", "about": "These values are gathered from the members' own records, and the series may have further members that aren't given here. A pair of members is compared in the methods that have both. The methods disagree on it if two put it in opposite orders, each by more than any stated margin, and it's otherwise too close to tell if one is within that margin. Signs are counted likewise. A percentage is null where the mean size is within the margin. Agreement between methods doesn't show that they're right.", "quantities": [{"quantity": "the free energy of the whole reaction with the neutral reagent, between separate molecules with no explicit water at 25 °C, in kJ/mol", "methods_and_checks": ["Each cluster is a free molecule, whose name gives the bond that breaks after a dash, or as atoms 1 and 2 of its SMILES, and one step's rate isn't a film's etch rate. The functionals' values are def2-TZVPD single points by PySCF 2.15.1, in SMD water unless another continuum is named, on B3LYP-D4's structures, which a learned potential proposed, and with B3LYP-D4's vibrations. Any CCSD(T) is Psi4 1.11's DLPNO, with MP2's correction to the basis limit and ωB97M-V's solvation. The separate reactants are the cluster alone, and the etchant with its waters, each at 1 mol/L but for water, which is pure.", "Against eight measured equilibria, ωB97M-V's net reactions are 28 kJ/mol (109%) too favourable for the four in which HF replaces a borate's OH, and 6 (47%) off on average for the rest.", "Against the NBS tables (Wagman et al., J. Phys. Chem. Ref. Data 11, Suppl. 2, 1982), ωB97M-V in SMD hydrates a lone HF 14 kJ/mol (43%) too weakly, and a water 4 kJ/mol (16%) too strongly, which by itself makes the side with HF too high."], "members": [{"member": "MoO₂(OH)–OMoO₂OH", "ωB97M-V": -15.1, "PBE0-D3(BJ)": -8.4, "r²SCAN-D4": -15.9, "LC-ωPBE-D3(BJ)": -12.6, "CCSD(T)": 0.5, "ωB97M-V in C-PCM": -13.3}, {"member": "WO₂(OH)–OWO₂OH", "ωB97M-V": -12.1, "PBE0-D3(BJ)": -7.8, "r²SCAN-D4": -14.9, "LC-ωPBE-D3(BJ)": -10.4, "CCSD(T)": 1.3, "ωB97M-V in C-PCM": -11.5}], "agreement": {"margin": 4.0, "all methods": {"on_each_member's_sign": {"agree": 0, "disagree": 0, "too_close_to_tell": 2}, "on_each_pair's_order": {"agree": 0, "disagree": 0, "too_close_to_tell": 1}}, "PBE0-D3(BJ) against ωB97M-V": {"on_each_member's_sign": {"agree": 2, "disagree": 0}, "on_each_pair's_order": {"agree": 0, "disagree": 0, "too_close_to_tell": 1}, "mean_difference": 5.5, "mean_absolute_difference_as_percent_of_the_mean_size": 40.4, "mean_absolute_difference_in_changes_between_members_as_percent_of_their_mean_size": null}, "r²SCAN-D4 against ωB97M-V": {"on_each_member's_sign": {"agree": 2, "disagree": 0}, "on_each_pair's_order": {"agree": 0, "disagree": 0, "too_close_to_tell": 1}, "mean_difference": -1.8, "mean_absolute_difference_as_percent_of_the_mean_size": 13.2, "mean_absolute_difference_in_changes_between_members_as_percent_of_their_mean_size": null}, "LC-ωPBE-D3(BJ) against ωB97M-V": {"on_each_member's_sign": {"agree": 2, "disagree": 0}, "on_each_pair's_order": {"agree": 0, "disagree": 0, "too_close_to_tell": 1}, "mean_difference": 2.1, "mean_absolute_difference_as_percent_of_the_mean_size": 15.4, "mean_absolute_difference_in_changes_between_members_as_percent_of_their_mean_size": null}, "CCSD(T) against ωB97M-V": {"on_each_member's_sign": {"agree": 0, "disagree": 0, "too_close_to_tell": 2}, "on_each_pair's_order": {"agree": 0, "disagree": 0, "too_close_to_tell": 1}, "mean_difference": 14.5, "mean_absolute_difference_as_percent_of_the_mean_size": 106.6, "mean_absolute_difference_in_changes_between_members_as_percent_of_their_mean_size": null}, "ωB97M-V in C-PCM against ωB97M-V": {"on_each_member's_sign": {"agree": 2, "disagree": 0}, "on_each_pair's_order": {"agree": 0, "disagree": 0, "too_close_to_tell": 1}, "mean_difference": 1.2, "mean_absolute_difference_as_percent_of_the_mean_size": 8.8, "mean_absolute_difference_in_changes_between_members_as_percent_of_their_mean_size": null}}}]}